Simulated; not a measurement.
{"formula": "Ca2CuGa3Al4", "space_group": "P-4m2", "property": "relaxed structure and formation energy", "method": {"name": "r²SCAN", "program": "dft", "known_error": "On alloys and other crystals with few anions or none in our tests, it missed measured formation enthalpies by 0.05 eV per atom and volumes by 1.5% on average. Its competing phases and elements may have used any of our builds. Put on one zero, their energies agreed within 0.13 meV per atom in nine of ten, but about one magnetic run in fifty ended in another state."}, "notes": ["A learned potential took the relaxation's first steps, and DFT finished it. No distortion of lower symmetry was looked for, except any that an order of spins or orbitals brings, so the crystal may be unstable against one.", "The hull is built from a list of measured and predicted phases of these elements, in the same method. Most of those were relaxed by a learned potential and then loosely by DFT, which in a few left the potential's cell as it was.", "In our tests the cohesive energies of 22 transition metals missed by 0.4 eV per atom on average, and a compound carries its elements' errors in proportion.", "The states at the Fermi level are averaged over about 0.1 eV.", "A label such as Ga1 counts that element's sites, in the structure's order.", "The formation energy is relative to fcc Ca, fcc Cu, α-Ga and fcc Al.", "Our list of phases has no other structure of this formula, so none was compared."], "values": {"formation_energy_eV_per_atom": -0.37, "energy_above_hull_meV_per_atom": 47, "cohesive_energy_eV_per_atom": 3.46, "band_gap_eV": 0.0, "states_at_fermi_level_per_eV_per_atom": 0.23, "unenhanced_sommerfeld_coefficient_mJ_per_K2_per_mol_of_atoms": 0.55, "density_g_per_cm3": 3.98, "volume_Å3_per_atom": 19.22, "magnetic_order": "none", "dimensions_of_bonding": 3, "is_polar": false, "nearest_neighbours_Å": {"Cu–Al": 2.52, "Ga–Al": 2.52, "Ca–Al": 3.21}, "neighbours": {"Ca": "8 Al (4 at 3.21 and 4 at 3.54 Å), 6 Ga (4 at 3.22 and 2 at 3.37 Å) and 2 Cu at 3.37 Å", "Cu": "4 Al at 2.52 Å, 4 Ga at 2.96 Å and 4 Ca at 3.37 Å [distorted cuboctahedron]", "Ga1": "4 Al at 2.52 Å, 4 Cu at 2.96 Å and 4 Ca at 3.37 Å [distorted cuboctahedron]", "Ga2": "5 Al (1 at 2.52 and 4 at 2.62 Å) and 4 Ca at 3.22 Å", "Al1 and Al2": "4 Ga at 2.62 Å, 4 Al at 2.96 Å and 4 Ca at 3.54 Å [distorted cuboctahedron]", "Al3": "2 Cu at 2.52 Å, 3 Ga at 2.52 Å and 4 Ca at 3.21 Å"}, "lowest_mixture_of_other_formulas": [{"formula": "CaCu2Al5", "space_group": "Immm", "share_of_atoms": 0.4, "formation_energy_eV_per_atom": -0.323, "structure_is_from": "Alexandria"}, {"formula": "CaGa2Al2", "space_group": "I4/mmm", "share_of_atoms": 0.375, "formation_energy_eV_per_atom": -0.405, "structure_is_from": "the Materials Project"}, {"formula": "CaGa2", "space_group": "P6_3/mmc", "share_of_atoms": 0.225, "formation_energy_eV_per_atom": -0.601, "structure_is_from": "the Materials Project"}], "energy_above_that_mixture_meV_per_atom": 47}, "structure": {"cell": {"a": 4.182, "c": 10.988}, "sites": [["Ca", "2g", 0, 0.5, 0.2403], ["Cu", "1a", 0, 0, 0], ["Ga", "1b", 0.5, 0.5, 0], ["Ga", "2g", 0, 0.5, 0.6431], ["Al", "1c", 0.5, 0.5, 0.5], ["Al", "1d", 0, 0, 0.5], ["Al", "2g", 0, 0.5, 0.8724]], "relaxed_in": "r²SCAN", "before_relaxation": {"source": "a calculated one from the Alexandria database", "space_group": "P-4m2", "cell": {"a": 4.22, "c": 11.054}, "sites": [["Ca", "2g", 0, 0.5, 0.2432], ["Cu", "1a", 0, 0, 0], ["Ga", "1b", 0.5, 0.5, 0], ["Ga", "2g", 0, 0.5, 0.6427], ["Al", "1c", 0.5, 0.5, 0.5], ["Al", "1d", 0, 0, 0.5], ["Al", "2g", 0, 0.5, 0.8715]]}}, "notes_on_the_results": {"notes": ["No moments survive from a start with parallel spins."]}, "run_times": {"relaxation_and_ground_state": ["The learned potential PET-MAD, first guess at the structure, which DFT may not use (10 atoms): 14 s on 4 vCPUs (AMD EPYC).", "r²SCAN single point, 4 runs (10 atoms): from 9 s (196 k-points, light settings) to 20 s (432 k-points) on 4 vCPUs (AMD EPYC), summing to 64 s.", "r²SCAN relaxation (10 atoms, 196 k-points, 5 steps): 23 s on 4 vCPUs (AMD EPYC).", "r²SCAN relaxation (10 atoms, 432 k-points, 4 steps): 12 s on 16 vCPUs (AMD EPYC).", "r²SCAN single point with band energies (10 atoms, 256 k-points, bands at 115 k-points): 11 s on 16 vCPUs (AMD EPYC).", "Together these used 13 vCPU-minutes."]}}